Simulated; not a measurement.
{"formula": "MgFeO3", "space_group": "R-3", "property": "refractive index and optical absorption", "method": {"name": "r²SCAN+U by independent particles, moved to HSE06's gap, without excitons, local fields, phonons or spin–orbit coupling", "program": "dft", "known_error": "We have no test on magnets, and in our tests on 54 other crystals with direct gaps over 1.2 eV, it missed the refractive index measured below the gap by 3% on average."}, "notes": ["The onsets share the error of HSE06's gap. In our tests on 44 magnetic insulators of 3d metals, HSE06 missed the measured gap, mostly an edge of absorption, by 0.7 eV on average, and was usually too wide.", "The remaining notes are on the crystal's structure and ground state.", "In our tests on oxides, the gap in r²SCAN with a U missed measured ones by 0.5 eV on average, and was about as often too wide as too narrow.", "r²SCAN+U can choose the wrong magnetic order, or give one to a crystal that really has none."], "caution": "Some of these results are doubtful; see the notes after them.", "values": {"refractive_index_at_long_wavelengths": 2.64, "electronic_permittivity": 6.99, "refractive_index_at_589_nm": 3.55, "refractive_index_at_589_nm_by_polarisation": {"across c": 3.78, "along c": 3.1}, "birefringence_at_long_wavelengths": 0.254, "birefringence_at_589_nm": 0.681, "abbe_number": null, "onset_of_direct_absorption_at_1_per_μm_eV": 1.77, "onset_above_band_gap_eV": 0.08, "onset_of_direct_absorption_at_10_per_μm_eV": 1.89, "direct_absorption_at_589_nm_per_μm": 34, "efficiency_of_an_ideal_solar_cell_0.5_μm_thick_by_direct_absorption_percent": 25.2}, "structure": {"cell": {"a": 5.021, "c": 13.714}, "sites": [["Mg", "6c", 0, 0, 0.142], ["Fe", "6c", 0, 0, 0.3482], ["O", "18f", 0.0202, 0.3753, 0.921]], "relaxed_in": "r²SCAN+U (U = 2.5 eV on Fe)", "starting_structure": "a calculated one from the Open Quantum Materials Database"}, "ground_state": {"method": "r²SCAN+U", "program": "dft", "energy_above_hull_meV_per_atom": 105, "magnetic_order": "antiferromagnetic"}, "notes_on_the_results": {"notes": ["Every transition is moved up by 1.10 eV, which makes the least direct gap 1.77 eV, as in HSE06. The band gap in HSE06 is 1.69 eV, and without phonons nothing is absorbed between the two.", "The transition across r²SCAN+U's least direct gap is weak: its Kane energy 2|p|²/m is 0.03 eV, as a mean over polarisations (0.05 across c and 0.00 along c). No transition at that point up to 3.0 eV higher has a mean Kane energy of 1 eV.", "Some polarisation reaches 1 per μm at 1.77 eV, and at 1.86 eV all of them do, a spread of 0.09 eV. By axis, it is first reached at 1.77 eV across c and 1.86 eV along c.", "Up to 9 eV, the mean ε₂, smoothed, has 5 peaks, of which the lowest in energy and the most prominent are 7.4 at 2.1 eV, 7.7 at 3.1 eV, 8.8 at 4.0 eV and 5.3 at 6.2 eV.", "Light of 589 nm lies above the direct gap, so the index there is the real part of a complex one, which we haven't tested and which can change fast with the wavelength. The mean index doesn't rise from 656 nm to 486, where it is 3.33 and 2.52, so it has no Abbe number.", "Sunlight (AM1.5G) offers 22.7 mA/cm² above the band gap of 1.69 eV, of which a film 500 nm thick on a mirror, with no reflection at its front, absorbs 19.7 by direct transitions. With only the radiative loss of a perfect absorber with that gap, a film's efficiency would be 25.2%. That is as uncertain as the absorption near the edge.", "The shift exceeds the gap that it corrects, so the strength of the absorption near the edge is uncertain. Where that absorption is strong, the index is uncertain too, even at long wavelengths. In a magnet one shift for all transitions is crude, and those within an ion's own shell, which colour many such crystals, are missing. Its magnetic order, with its orbitals, has less symmetry than the given structure, and so adds to any difference between polarisations. Domains, or warmth, would average that part out.", "The remaining notes are on the crystal's structure and ground state.", "Another structure of this formula, one from the Materials Project in space group P-1, lies 10 meV per atom below the crystal.", "In its magnetic order, a distortion shifts atoms by up to 0.07 Å, which is averaged out in the structure that is given."]}, "run_times": {"this_property": ["HSE06 single point with band energies (40 atoms, 16 k-points, bands at 5 k-points, spin-polarised): 1.9 min on 16 vCPUs (AMD EPYC).", "r²SCAN+U single point with independent-particle optics, 2 runs (40 atoms, 256 k-points, spin-polarised): 72 s (1 k-point for the optics, 89 empty bands) and 1.8 h (137 empty bands) on 16 vCPUs (AMD EPYC).", "Together these used 29 vCPU-hours."]}}